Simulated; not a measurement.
{"formula": "HgIn3Br3", "space_group": "R-3", "property": "relaxed structure and formation energy", "method": {"name": "r²SCAN+rVV10", "program": "our DFT code"}, "notes": ["A learned potential took the relaxation's first steps, and DFT finished it. No distortion of lower symmetry was looked for, except any that an order of spins or orbitals brings, so the crystal may be unstable against one.", "The values with spin–orbit coupling rest on a further run, with no atom moved. All the others leave it out. In our tests on six compounds, our DFT code and VASP differed by 0.01 eV per atom on average in the coupling's effect on the formation energy.", "The hull is built from a list of measured and predicted phases of these elements, in the same method. Most of those were relaxed by a learned potential and then loosely by DFT, which in a few left the potential's cell as it was.", "Our list of phases has no other structure of this formula, so none was compared."], "caution": "Some of these results are doubtful; see the notes after them.", "structure": {"cell": {"a": 9.254, "c": 18.402}, "sites": [["Hg", "6c", 0, 0, 0.1634], ["In", "18f", 0.0236, 0.3192, 0.7609], ["Br", "18f", 0.0116, 0.2528, 0.5982]], "relaxed_in": "r²SCAN+rVV10", "before_relaxation": {"source": "a calculated one from the Alexandria database", "space_group": "R-3", "cell": {"a": 9.592, "c": 19.294}, "sites": [["Hg", "6c", 0, 0, 0.1646], ["In", "18f", 0.0111, 0.3171, 0.7582], ["Br", "18f", 0.0133, 0.2699, 0.5977]]}}, "values": {"formation_energy_eV_per_atom": -0.575, "energy_above_hull_meV_per_atom": 60, "cohesive_energy_eV_per_atom": 2.45, "band_gap_eV": 0.64, "gap_is_direct": false, "least_direct_gap_eV": 1.13, "density_g_per_cm3": 5.73, "volume_Å3_per_atom": 32.49, "magnetic_order": "none", "formation_energy_with_spin_orbit_eV_per_atom": -0.564, "band_gap_with_spin_orbit_eV": 0.58, "least_direct_gap_with_spin_orbit_eV": 1.06, "dimensions_of_bonding": 3, "is_polar": false, "nearest_neighbours_Å": {"In–Br": 3.0, "Hg–In": 3.17}, "neighbours": {"Hg": "6 In (3 at 3.17 and 3 at 3.31 Å)", "In": "4 Br at 3.00 to 3.32 Å and 2 Hg at 3.17 and 3.31 Å [InBr₄, all to one side, with angles of 78 to 162°; 1 more Br at 3.64 Å]", "Br": "4 In at 3.00 to 3.32 Å"}, "shortest_distances_of_other_pairs_Å": {"In–In": 3.67}, "lowest_mixture_of_other_formulas": [{"formula": "InBr", "space_group": "Cmcm", "share_of_atoms": 0.857, "formation_energy_eV_per_atom": -0.741, "structure_is_from": "the Materials Project"}, {"formula": "Hg", "share_of_atoms": 0.143}], "energy_above_that_mixture_meV_per_atom": 60}, "notes_on_the_results": {"notes": ["With a gap as narrow as this crystal's, r²SCAN+rVV10 can put the wrong valley lowest, as it does in Ge.", "Through its 4 Br, In shares edges with 3 In, and corners with 6 In (In–Br–In 100 to 151°). That count leaves out Hg.", "The formation energy is relative to solid Hg, fcc In and solid Br₂.", "No moments survive from a start with parallel spins.", "The band gap is indirect, from the zone-boundary point k = (0, 0, 1.5) to a point near k = (0, 0.3, 0.57). The least direct gap lies at a point near k = (0, 0.25, 0.8). Here k is in the reciprocal axes of the conventional cell.", "At its size, the gap in r²SCAN+rVV10 is typically 20 to 40% too narrow, by our tests, and can be under half the real one."], "on_the_method": {"known_error": "On compounds with a large volume per atom in our tests, it missed measured formation enthalpies by 0.06 eV per atom and volumes by 1.7% on average. Its competing phases and elements may have used any of our builds. Put on one zero, their energies agreed within 0.13 meV per atom in nine of ten, but about one magnetic run in fifty ended in another state."}}, "run_times": {"relaxation_and_ground_state": ["The learned potential PET-MAD, first guess at the structure, which DFT may not use (14 atoms): 10 s on 4 vCPUs (AMD EPYC).", "Our DFT code, r²SCAN+rVV10 single point, 2 runs (14 atoms, 3×3×3 k-mesh): 13 s and 16 s (spin-polarised) on 4 vCPUs (Intel Xeon).", "Our DFT code, r²SCAN+rVV10 single point (14 atoms, 96 k-points): 9 s on 16 vCPUs (Intel Xeon).", "Our DFT code, r²SCAN+rVV10 relaxation, 3 runs (14 atoms): from 9 s (50 k-points, 5 steps) to 12 s (3×3×3 k-mesh, 8 steps) on 16 vCPUs, summing to 30 s.", "Our DFT code, r²SCAN+rVV10 single point with band energies, 3 runs (14 atoms, 4×4×4 k-mesh): from 12 s (bands at 38 k-points) to 21 s (bands at 78 k-points) on 16 vCPUs (Intel Xeon), summing to 50 s.", "Our DFT code, r²SCAN+rVV10+SOC single point with band energies (14 atoms, 3×3×3 k-mesh, bands at 12 k-points): 22 s on 16 vCPUs (Intel Xeon).", "Together these used 32 vCPU-minutes."]}}